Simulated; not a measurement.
{"formula": "AuSbP2F12", "space_group": "P2_1/c", "property": "relaxed structure and formation energy", "method": {"name": "r²SCAN+rVV10", "program": "dft", "known_error": "On crystals of molecules or chains in our tests, it missed measured formation enthalpies by 0.07 eV per atom and volumes by 3% on average; but in 131 F-rich crystals, r²SCAN+rVV10, mostly without a U, made every volume smaller than the measured one, by 6% on average. Its competing phases and elements may have used any of our builds. Put on one zero, their energies agreed within 0.13 meV per atom in nine of ten, but about one magnetic run in fifty ended in another state."}, "notes": ["The values with spin–orbit coupling rest on a further run, with no atom moved. All the others leave it out.", "The hull is built from a list of measured and predicted phases of these elements, in the same method. Most of those were relaxed by a learned potential and then loosely by DFT, which in a few left the potential's cell as it was.", "In our tests the cohesive energies of 22 transition metals missed by 0.4 eV per atom on average, and a compound carries its elements' errors in proportion.", "The cohesive energy is relative to free atoms, and not to free molecules.", "A label such as F1 counts that element's sites, in the structure's order.", "The formation energy is relative to fcc Au, rhombohedral Sb, black P (measured enthalpies usually start from red P or else from white P, which lies higher) and F₂ molecules.", "Our list of phases has no other structure of this formula, so none was compared.", "In a crystal of molecules, the gap in r²SCAN+rVV10 was typically 35 to 45% narrower than by G₀W₀ in our tests.", "With spin–orbit coupling a gap in r²SCAN+rVV10 is usually too narrow, so it needn't be nearer the real one than the gap without."], "values": {"formation_energy_eV_per_atom": -2.429, "energy_above_hull_meV_per_atom": 111, "cohesive_energy_eV_per_atom": 3.95, "band_gap_eV": 4.18, "gap_is_direct": false, "least_direct_gap_eV": 4.19, "density_g_per_cm3": 4.16, "volume_Å3_per_atom": 15.2, "magnetic_order": "none", "formation_energy_with_spin_orbit_eV_per_atom": -2.423, "band_gap_with_spin_orbit_eV": 4.05, "least_direct_gap_with_spin_orbit_eV": 4.06, "dimensions_of_bonding": 0, "is_polar": false, "nearest_neighbours_Å": {"P–F": 1.53, "Sb–F": 1.89, "Au–P": 2.26}, "neighbours": {"Au": "2 P at 2.26 Å (180° apart)", "Sb": "6 F (2 at 1.89 and 4 at 1.90 Å) [SbF₆ octahedron]", "P": "3 F at 1.53 Å and 1 Au at 2.26 Å", "F1, F2 and F3": "1 Sb at 1.89 to 1.90 Å", "F4, F5 and F6": "1 P at 1.53 Å"}, "shortest_distances_of_other_pairs_Å": {"Au–Sb": 3.99}, "lowest_mixture_of_other_formulas": [{"formula": "PF5", "space_group": "P6_3/mmc", "share_of_atoms": 0.75, "formation_energy_eV_per_atom": -2.827, "structure_is_from": "the Materials Project"}, {"formula": "SbF3", "space_group": "Ama2", "share_of_atoms": 0.167, "formation_energy_eV_per_atom": -2.51, "structure_is_from": "the Materials Project"}, {"formula": "Au", "share_of_atoms": 0.052}, {"formula": "AuSb2", "space_group": "Pa-3", "share_of_atoms": 0.031, "formation_energy_eV_per_atom": -0.055, "structure_is_from": "the Materials Project"}], "energy_above_that_mixture_meV_per_atom": 111}, "structure": {"cell": {"a": 8.04, "b": 8.63, "c": 7.988, "beta": 118.63}, "sites": [["Au", "2a", 0, 0, 0], ["Sb", "2c", 0, 0, 0.5], ["P", "4e", 0.3184, 0.0272, 0.159], ["F", "4e", 0.1413, 0.6067, 0.9024], ["F", "4e", 0.1613, 0.1743, 0.5519], ["F", "4e", 0.1664, 0.5805, 0.2449], ["F", "4e", 0.4042, 0.1122, 0.351], ["F", "4e", 0.4135, 0.1113, 0.0585], ["F", "4e", 0.4306, 0.6251, 0.7163]], "relaxed_in": "r²SCAN+rVV10", "before_relaxation": {"source": "a calculated one from the Materials Project", "space_group": "P2_1/c", "cell": {"a": 8.486, "b": 9.125, "c": 8.567, "beta": 119.76}, "sites": [["Au", "2a", 0, 0, 0], ["Sb", "2c", 0, 0, 0.5], ["P", "4e", 0.3098, 0.0266, 0.1531], ["F", "4e", 0.1401, 0.5895, 0.9053], ["F", "4e", 0.1481, 0.1736, 0.5597], ["F", "4e", 0.1644, 0.5789, 0.2335], ["F", "4e", 0.3948, 0.1019, 0.3403], ["F", "4e", 0.3979, 0.1144, 0.0612], ["F", "4e", 0.419, 0.6188, 0.701]]}}, "notes_on_the_results": {"notes": ["DFT reaches this structure both by itself and after a learned potential has taken the relaxation's first steps. No distortion of lower symmetry was looked for, except any that an order of spins or orbitals brings, so the crystal may be unstable against one.", "The strongest bonds, judged by their lengths, form separate AuP₂F₆ and SbF₆ groups, and the shortest contact between those is F–F at 2.73 Å.", "The relaxed crystal is itself among the listed phases, one from the Materials Project, and the Materials Project or the COD lists a sample in its space group.", "No moments survive from a start with parallel spins.", "The band gap is indirect, from a point near k = (0.25, 0, −0.36) to the zone-boundary point k = (0.5, 0.5, −0.5). The least direct gap lies at the zone-boundary point k = (0.5, 0.5, −0.5). Here k is in the reciprocal axes of the conventional cell."]}, "run_times": {"relaxation_and_ground_state": ["The learned potential PET-MAD, first guess at the structure, which DFT may not use (32 atoms): 24 s on 4 vCPUs (AMD EPYC).", "r²SCAN+rVV10 single point, 2 runs (32 atoms): 23 s (3×3×3 k-mesh, spin-polarised) and 25 s (16 k-points) on 4 vCPUs.", "r²SCAN+rVV10 single point (32 atoms, 16 k-points, spin-polarised): 15 s on 16 vCPUs (Intel Xeon Platinum 8488C).", "r²SCAN+rVV10 relaxation, 2 runs (32 atoms): 13 s (90 k-points, 2 steps) and 23 s (3×3×3 k-mesh, 12 steps) on 16 vCPUs (AMD EPYC).", "r²SCAN+rVV10 relaxation (32 atoms, 16 k-points, 8 steps): 5 s on one H100 GPU.", "r²SCAN+rVV10 relaxation, 2 runs (32 atoms): 19 s (16 k-points, 2 steps) and 46 s (3×3×3 k-mesh, 9 steps) on 4 vCPUs (Intel Xeon 6975P-C).", "r²SCAN+rVV10 single point with band energies, 2 runs (32 atoms, 3×3×3 k-mesh): 25 s (bands at 71 k-points) and 36 s (bands at 35 k-points) on 16 vCPUs (Intel Xeon).", "r²SCAN+rVV10+SOC single point with band energies, 2 runs (32 atoms, 16 k-points): 37 s (bands at 16 k-points) and 48 s (with a search for the band edges over many further k-points) on 16 vCPUs (Intel Xeon).", "Together these used 62 vCPU-minutes and 5 s of an H100."]}}